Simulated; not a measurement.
{"formula": "Zr2NiSi", "space_group": "P2_1/m", "property": "optical response and colour of a metal", "method": {"name": "r²SCAN", "program": "dft", "known_error": "In our tests on 21 metals, its reflectance near 633 nm missed the measured one by 4 percentage points in the median, but by 19 to 28 in copper, TiN and AuAl₂, and in an earlier test by 38 in VN."}, "notes": ["The spectrum is that of independent particles, without local fields or spin–orbit coupling. The free electrons' damping isn't calculated, but taken as 0.1 eV. The transitions between bands are smeared by 0.1 eV, and their lifetimes, which would smooth peaks and dips, are left out.", "A reflectance is a flat surface's at normal incidence, and the colour is that of its mirror reflection in daylight. They and ε are means over polarisations. The film is free-standing and has that mean ε, and the sunlight is AM1.5G. The sphere is far smaller than the wavelength, and a value for a range is a mean over photon energy.", "The lowest plasmon is taken as the first energy at which ε₁ rises through zero with an ε₂ under 2, or under 5 if that zero is sharp. The strongest peak of energy loss can lie far higher. Over 8 eV ε₁ often grazes zero, so the plasmon can be many eV wide, and another zero could have counted. Its energy hasn't been tested against measurement."], "structure": {"cell": {"a": 5.374, "b": 3.695, "c": 7.537, "beta": 110.97}, "sites": [["Zr", "2e", 0.2109, 0.25, 0.4368], ["Zr", "2e", 0.2132, 0.25, 0.9178], ["Ni", "2e", 0.6429, 0.25, 0.2928], ["Si", "2e", 0.6504, 0.25, 0.7893]], "relaxed_in": "r²SCAN", "starting_structure": "a calculated one from the Alexandria database"}, "values": {"unscreened_plasma_energy_of_free_electrons_eV": 3.31, "least_unscreened_plasma_energy_over_polarisations_eV": 2.74, "polarisation_of_plasmon_and_onset": "in the direction in which the crystal conducts best", "lowest_plasmon_eV": 16.99, "interband_onset_eV": null, "reflectance_percent": {"450 nm": 44, "550 nm": 44, "633 nm": 50, "650 nm": 51}, "permittivity_at_633_nm": {"ε1": -0.82, "ε2": 15}, "interband_ε2": {"0.5 eV": 82, "0.75 eV": 43, "1 eV": 27, "1.25 eV": 24, "1.5 eV": 22, "2 eV": 14, "3 eV": 11, "5 eV": 9.6}, "plasmonic_quality_−ε1/ε2_at_633_nm": 0.06, "colour_CIELAB": {"L*": 73, "a*": 4, "b*": 1, "C*": 4}, "sunlight_absorbed_by_an_opaque_piece_percent": 45, "daylight_through_a_10_nm_film_percent": 33, "width_of_hyperbolic_range_eV": 0.0, "absorption_of_a_small_sphere_in_water_um2_per_um3": {"400 to 700 nm": 18, "700 to 1350 nm": 6.3}, "mean_interband_ε2_from_800_to_2500_nm": 35}, "ground_state": {"method": "r²SCAN", "program": "dft", "energy_above_hull_meV_per_atom": 47, "magnetic_order": "none"}, "notes_on_the_results": {"notes": ["The free electrons' plasma energy is 3.31 eV (3.9 along b, 3.1 at 26° from a and 2.7 at 47° from c). The plasmon is given for light polarised in the direction in which the crystal conducts best. That polarisation's ε₁ first rises through zero at 2.04 eV, but with an ε₂ of 15 that is too damped to count as a plasmon. The lowest zero that is sharp, or has little loss, is the plasmon at 16.99 eV.", "For light polarised in the direction in which the crystal conducts best, the ε₂ of the transitions between bands is already over 1 at 0.3 eV, the lowest energy that is looked at, so no onset is given. A clear window, in which it stays under 1 just above the plasmon, is looked for only where the plasmon lies under 5 eV.", "At 633 nm, by axis, ε is −2.9 + 14i at 42° from c, −0.61 + 16i along b and 1.0 + 15i at 21° from a.", "The absorption of a small sphere of it in water has no strong, clear peak between 0.5 and 5 eV, but rises to 47 μm² per μm³ by 5 eV. The sphere's plasmon needs ε₁ near −3.5 and a small ε₂.", "From 5.21 eV to 6.05 eV, ε₁ is negative for one polarisation and positive for another, and that is the widest of several such stretches. But to count as hyperbolic it has to be larger in size than ε₂ in both, and no such range is 0.05 eV wide. Within that stretch it comes nearest at 5.60 eV, where ε is −1.8 + 7.8i along c and 1.7 + 7.7i perpendicular to the bc plane."]}, "run_times": {"this_property": ["r²SCAN single point with independent-particle optics (8 atoms, 420 k-points, 210-point k-mesh for the optics, 120 bands, k·p interpolation between the k-points): 85 s on 4 vCPUs (AMD EPYC)."]}}